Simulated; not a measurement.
{"formula": "Cu2MgSbSe4", "space_group": "I-42m", "property": "optical response and colour of a metal", "method": {"name": "r²SCAN+rVV10", "program": "dft", "known_error": "In our tests on 21 metals, its reflectance near 633 nm missed the measured one by 4 percentage points in the median, but by 19 to 28 in copper, TiN and AuAl₂, and in an earlier test by 38 in VN."}, "notes": ["The spectrum is that of independent particles, without local fields or spin–orbit coupling. The free electrons' damping isn't calculated, but taken as 0.1 eV. The transitions between bands are smeared by 0.1 eV, and their lifetimes, which would smooth peaks and dips, are left out.", "A reflectance is a flat surface's at normal incidence, and the colour is that of its mirror reflection in daylight. They and ε are means over polarisations. The film is free-standing and has that mean ε, and the sunlight is AM1.5G. The sphere is far smaller than the wavelength, and a value for a range is a mean over photon energy.", "r²SCAN+rVV10 puts the filled d bands of Cu too high, so any transitions from them begin too low, in a true metal by some tenths of an eV.", "The lowest plasmon is taken as the first energy at which ε₁ rises through zero with an ε₂ under 2, or under 5 if that zero is sharp. The strongest peak of energy loss can lie far higher. Over 8 eV ε₁ often grazes zero, so the plasmon can be many eV wide, and another zero could have counted. Its energy hasn't been tested against measurement."], "structure": {"cell": {"a": 5.817, "c": 11.533}, "sites": [["Cu", "4d", 0, 0.5, 0.25], ["Mg", "2a", 0, 0, 0], ["Sb", "2b", 0, 0, 0.5], ["Se", "8i", 0.2411, 0.2411, 0.1418]], "relaxed_in": "r²SCAN+rVV10", "starting_structure": "a calculated one from the Alexandria database"}, "values": {"unscreened_plasma_energy_of_free_electrons_eV": 1.82, "least_unscreened_plasma_energy_over_polarisations_eV": 1.24, "polarisation_of_plasmon_and_onset": "across c", "lowest_plasmon_eV": 16.02, "interband_onset_eV": 0.47, "reflectance_percent": {"450 nm": 31, "550 nm": 31, "633 nm": 30, "650 nm": 29}, "permittivity_at_633_nm": {"ε1": 9.4, "ε2": 5.1}, "interband_ε2": {"0.5 eV": 1.8, "0.75 eV": 5.1, "1 eV": 6.0, "1.25 eV": 4.3, "1.5 eV": 5.1, "2 eV": 5.4, "3 eV": 8.5, "5 eV": 6.6}, "colour_CIELAB": {"L*": 63, "a*": -1, "b*": 0, "C*": 1}, "sunlight_absorbed_by_an_opaque_piece_percent": 71, "daylight_through_a_10_nm_film_percent": 48, "width_of_hyperbolic_range_eV": 0.12, "absorption_of_a_small_sphere_in_water_um2_per_um3": {"400 to 700 nm": 11, "700 to 1350 nm": 4.8}, "mean_interband_ε2_from_800_to_2500_nm": 4.8}, "ground_state": {"method": "r²SCAN+rVV10", "program": "dft", "energy_above_hull_meV_per_atom": 98, "magnetic_order": "none"}, "notes_on_the_results": {"notes": ["The free electrons' plasma energy is 1.82 eV (2.0 across c and 1.2 along c). The plasmon is given for light polarised across c, where the crystal conducts best. That polarisation's ε₁ first rises through zero at 0.55 eV, but with an ε₂ of 4.3 that is too damped to count as a plasmon. With such a loss a zero counts only if its width is under a fifth of its energy, and this one's width is 0.18 eV, which depends on the assumed damping. The lowest zero that is sharp, or has little loss, is the plasmon at 16.02 eV.", "Up to 8 eV, the mean ε₂ of the transitions between bands has local peaks of 6.2 at 0.9 eV, 8.4 at 3.0 eV and 9.4 at 5.8 eV. For light polarised across c, the ε₂ of the transitions between bands first reaches 1 at 0.47 eV. A clear window, in which it stays under 1 just above the plasmon, is looked for only where the plasmon lies under 5 eV.", "At 633 nm, depending on the polarisation, it reflects 29% across c and 32% along c, a contrast of 4 points by the unrounded values.", "Between 0.5 and 5 eV, a small sphere of it in water absorbs with its most prominent peak at 4.64 eV, where its cross-section for each volume is 30 μm² per μm³ and ε is 4.1 + 6.7i. The sphere's plasmon needs ε₁ near −3.5 and a small ε₂.", "From 0.35 eV to 0.47 eV the crystal is hyperbolic: ε₁ is negative for one polarisation and positive for another, and in both larger in size than ε₂. The loss matters least at 0.38 eV, where ε is −15 + 7.4i across c and 6.5 + 3.3i along c. Its lower end is set by the positive ε₁, and just beyond it ε is 3.7 + 3.9i along c. Its upper end is set by the negative ε₁, and just beyond it ε is −4.3 + 4.7i across c."]}, "run_times": {"this_property": ["r²SCAN+rVV10 single point with independent-particle optics (8 atoms, 392 k-points, 196-point k-mesh for the optics, 119 bands, k·p interpolation between the k-points): 56 s on 4 vCPUs (AMD EPYC)."]}}